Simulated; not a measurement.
{"case": "F as an interstitial at the interface of GeO₂ on Ge(001)", "method": "The results below are calculated by density functional theory, and not measured. Each follows the name of its functional. The learned potential PET-MAD relaxed 334 starting structures. From its lowest, the roomiest holes and displacements of the best, r²SCAN in our DFT code (PAW, 500 eV, Gaussian smearing of 0.1 eV) relaxed 40 to 0.02 eV/Å on a shifted 3×3 k-mesh, and gave the listed sites' values on 5×5. The slab has a dipole correction. Its two ends are held, at the distance that PET-MAD's relaxation or else the clean cell gave, unless r²SCAN's stress across it was over 0.3 GPa and so reset that. HSE06, also in our DFT code, ran on the whole cell at r²SCAN's structures. Its value is its difference from r²SCAN on 2×2, added to r²SCAN's. Taking that on 2×2 with another shift instead moves the energies and shifts that are given by up to 0.03 eV. For 1 of HSE06's sites our DFT code warned that a state with a gap or unpaired electrons might lie lower, which wasn't pursued. For the lower density, only each region's lowest site, and any undistorted rival of a distorted one, were relaxed again by r²SCAN in a wider cell, with spin where they had it and values on 3×3. The meshes leave a change of under about 0.03 eV between the densities unresolved. A site has spin only where a moment is given. Nothing has spin–orbit coupling.", "check_against_measurements": "This method failed its check against measurements: at Si/SiO₂, r²SCAN missed six segregation energies from silicon's interior by 0.46 eV (root mean square), binding all five donors and acceptors 0.4 to 0.5 eV too weakly, and HSE06 did no better. Four energies that involve the oxide's interior put the dopant 2.5 to 4.6 eV too high there, and five potential steps missed measured changes in the band offset, mostly at unknown densities of dopant, by 1.06 eV, against 0.64 eV for guessing no change. No measurement tested the offsets themselves, which site is lowest, or any interface but SiO₂ on Si and on SiC.", "numerical_checks": "In 13 cases at insulators, r²SCAN single points in VASP came within 0.06 eV of our DFT code's for one segregation energy each and any shift, and a finer k-mesh moved those by up to 0.03 eV. A longer search found one lower site for that energy, of N by 0.18 eV, and a form of Se in Si that only a dense sheet can take.", "limits": "This is one ordered interface at 0 K, with one dopant atom in each cell. It has no steps, dislocations, vacancies, clusters or second phases, which can dominate a real sample, and nothing tests whether so much of the dopant would dissolve.", "interface": "Calculated figures here are r²SCAN's, unless another method is named. The slab has 30 Å of Ge(001), at r²SCAN's lattice constant (a = 5.676 Å), under 17 Å of GeO₂. The oxide is one small network of GeO₄ tetrahedra, of about 3.6 g/cm³ on average, which stands in for the glass but repeats with the cell. The middle of its widest cage is about 2.9 Å from the nearest atom. No bond dangles, and hydrogen closes both outer faces. The cell has four Ge atoms that bond both to O and to the semiconductor, with which they are counted. They lie in one plane, and each has two O neighbours. Two O atoms each bridge two of them. It is from 96 networks that were annealed by switching bonds under a model of springs. Of the denser ones, the learned potential PET-MAD picked and annealed four of low energy, and r²SCAN's energies chose among those. A real interface has many local structures, and this is only one. It was relaxed in r²SCAN with its top free, and its outer atoms at both ends are held from then on. Two dozen coolings of 3 ps with PET-MAD, which began at 700 to 1900 K, all returned to it.", "definitions": "The segregation energy is that of the cell with F on the lowest site found at the interface, less that with it on the lowest found in one side's interior, both as an interstitial. It is negative where the dopant prefers the interface, which reaches from about 2.7 Å under the boundary to 3.5 Å over it. The boundary is the height at which Ge, below, meets GeO₂. The energies in sites count from that lowest site at the interface. Every cell is neutral and has one dopant, so in an interior too the dopants form a sheet. Its carriers can pass to the other side, 1 to 2 nm away, so that reference isn't a bulk crystal's at a set Fermi level. The shift, or potential step, is the rise that the dopant gives to the bands of GeO₂ against those of Ge, from the electrostatic potential at each side's deep atoms. F was also tried in place of Ge or O, with DFT only where the potential put that near the lowest. Sites that replace different atoms are compared at the chemical potentials that the crystals Ge and GeO₂ set, which is the oxygen-poor limit, with silica or germania in the quartz form.", "warnings": ["Some of these results are doubtful; see the notes after them."], "dopant_density_in_1e14_per_cm2": 1.55, "segregation_energy_eV": {"from the interior of Ge": {"r2SCAN": -0.94, "HSE06": -0.96}, "from the interior of GeO₂": {"r2SCAN": null, "HSE06": null}}, "potential_step_eV": {"r2SCAN": 0.55, "HSE06": 0.54}, "lowest_site_at_the_interface": {"relaxed_in": "r2SCAN", "place": "the interface", "sort": "as an interstitial", "height_over_the_boundary_A": 0.6, "neighbours": "1 Ge at 1.78 Å", "largest_move_of_another_atom_A": 0.7}, "partition_energy_eV": {"inside GeO₂ less inside Ge": {"r2SCAN": null, "HSE06": null}}, "at_a_lower_density_in_r2SCAN": {"dopant_density_in_1e14_per_cm2": 0.78, "segregation_energy_eV": {"from the interior of Ge": -0.74, "from the interior of GeO₂": null}, "potential_step_eV": 0.37, "neighbours_at_the_interface": "1 Ge at 1.81 Å"}, "sites": [{"relaxed_in": "r2SCAN", "place": "the interior of Ge", "sort": "as an interstitial", "height_over_the_boundary_A": -14.7, "neighbours": "10 Ge at 2.44 to 2.87 Å", "counts_as_the_interface": false, "energy_eV": {"r2SCAN": 0.94}}, {"relaxed_in": "r2SCAN", "place": "the interior of Ge", "sort": "as an interstitial", "height_over_the_boundary_A": -13.3, "neighbours": "10 Ge at 2.44 to 2.87 Å", "counts_as_the_interface": false, "energy_eV": {"r2SCAN": 0.94, "HSE06": 0.96}}, {"relaxed_in": "r2SCAN", "place": "the interface", "sort": "as an interstitial", "height_over_the_boundary_A": 0.6, "neighbours": "1 Ge at 1.78 Å", "largest_move_of_another_atom_A": 0.7, "counts_as_the_interface": true, "energy_eV": {"r2SCAN": 0.0, "HSE06": 0.0}, "potential_step_eV": {"r2SCAN": 0.55, "HSE06": 0.54}}, {"relaxed_in": "r2SCAN", "place": "the interface", "sort": "as an interstitial", "height_over_the_boundary_A": 0.8, "neighbours": "1 Ge at 1.77 Å", "largest_move_of_another_atom_A": 0.7, "counts_as_the_interface": true, "energy_eV": {"r2SCAN": 0.04, "HSE06": 0.11}, "potential_step_eV": {"r2SCAN": 0.67, "HSE06": 0.68}}, {"relaxed_in": "r2SCAN", "place": "the interface", "sort": "as an interstitial", "height_over_the_boundary_A": 1.0, "neighbours": "1 Ge at 1.75 Å", "largest_move_of_another_atom_A": 0.9, "counts_as_the_interface": true, "energy_eV": {"r2SCAN": 0.14}, "potential_step_eV": {"r2SCAN": 0.41}}, {"relaxed_in": "r2SCAN", "place": "the interface", "sort": "as an interstitial", "height_over_the_boundary_A": 1.2, "neighbours": "1 Ge at 1.74 Å", "largest_move_of_another_atom_A": 0.9, "counts_as_the_interface": true, "energy_eV": {"r2SCAN": 0.2}, "potential_step_eV": {"r2SCAN": 0.36}}, {"relaxed_in": "r2SCAN", "place": "the interior of GeO₂", "sort": "in place of O", "height_over_the_boundary_A": 6.3, "neighbours": "2 Ge at 1.90 to 1.92 Å", "replaces_atom": 132, "counts_as_the_interface": false, "energy_eV": {"r2SCAN": 1.23}, "raises_the_upper_ends_levels_against_the_lowers_by_eV": {"r2SCAN": -1.12}}, {"relaxed_in": "r2SCAN", "place": "the interior of GeO₂", "sort": "as an interstitial", "height_over_the_boundary_A": 7.2, "neighbours": "1 Ge at 1.82 Å", "counts_as_the_interface": false, "energy_eV": {"r2SCAN": 1.78}, "raises_the_upper_ends_levels_against_the_lowers_by_eV": {"r2SCAN": 2.4}}, {"relaxed_in": "r2SCAN", "place": "the interior of GeO₂", "sort": "as an interstitial", "height_over_the_boundary_A": 7.5, "neighbours": "1 Ge at 1.85 Å", "moment_muB": {"r2SCAN": 0.5}, "counts_as_the_interface": false, "energy_eV": {"r2SCAN": 1.84}, "raises_the_upper_ends_levels_against_the_lowers_by_eV": {"r2SCAN": 1.99}}, {"relaxed_in": "r2SCAN", "place": "the interior of GeO₂", "sort": "in place of O", "height_over_the_boundary_A": 9.6, "neighbours": "2 Ge at 1.91 to 1.92 Å", "replaces_atom": 154, "counts_as_the_interface": false, "energy_eV": {"r2SCAN": 1.32}, "raises_the_upper_ends_levels_against_the_lowers_by_eV": {"r2SCAN": -1.25}}], "change_in_an_electrons_potential_energy": {"about": "In r²SCAN, with the dopant on that lowest site: the median over the other atoms in slices of 4 Å, against the deep atoms of Ge.", "height_over_the_boundary_A": [-30, -26, -22, -18, -14, -10, -6, -2, 2, 6, 10, 14, 16], "eV": [-0.01, -0.01, 0.0, 0.01, 0.03, 0.06, 0.14, 0.29, 0.47, 0.55, 0.55, 0.56, 0.56]}, "why_null": ["For r²SCAN's segregation energy from GeO₂, HSE06's segregation energy from GeO₂, r²SCAN's partition energy, HSE06's partition energy and the lower density's energy from GeO₂: inside GeO₂ the dopant trades charge with Ge, so that its energy there is largely that of charging the slab, and depends on its depth."], "structures": {"about": "Cartesian positions in Å, both relaxed in r²SCAN. The doped one has the lowest site at the interface, and began from PET-MAD's relaxed structure. Atoms count from 1.", "cell": [[8.0271, 0.0, 0.0], [0.0, 8.0271, 0.0], [0.0, 0.0, 61.9253]], "boundary_z": 37.73, "held_atoms": [81, 82, 83, 84, 85, 86, 87, 88, 89, 90, 91, 92, 93, 94, 95, 96, 104, 108, 113, 118, 119, 120, 121, 123, 129, 133, 139, 144], "clean": ["Ge 3.876 1.667 37.142", "Ge 4.126 6.406 37.097", "Ge 8.001 2.285 37.131", "Ge 0.034 5.613 37.296", "Ge 5.948 2.057 35.851", "Ge 6.129 6.059 35.801", "Ge 1.938 1.941 35.719", "Ge 2.028 5.996 35.889", "Ge 5.991 4.042 34.399", "Ge 6.077 0.048 34.403", "Ge 1.945 7.948 34.366", "Ge 2.034 4.014 34.407", "Ge 4.010 4.025 32.954", "Ge 4.020 8.002 33.017", "Ge 8.015 0.002 32.912", "Ge 0.000 4.018 33.002", "Ge 4.016 1.987 31.580", "Ge 4.012 6.030 31.547", "Ge 0.015 2.031 31.545", "Ge 8.003 6.001 31.542", "Ge 6.019 2.004 30.143", "Ge 6.008 6.009 30.115", "Ge 2.022 2.011 30.133", "Ge 1.997 6.024 30.135", "Ge 6.009 4.001 28.705", "Ge 6.021 8.028 28.713", "Ge 2.003 0.003 28.713", "Ge 2.014 4.017 28.712", "Ge 4.010 4.012 27.280", "Ge 4.012 0.000 27.293", "Ge -0.001 0.002 27.289", "Ge 0.000 4.008 27.296", "Ge 4.009 2.003 25.865", "Ge 4.014 6.023 25.867", "Ge -0.001 2.007 25.868", "Ge -0.001 6.017 25.874", "Ge 6.018 2.006 24.447", "Ge 6.022 6.020 24.448", "Ge 2.004 2.004 24.444", "Ge 2.005 6.019 24.449", "Ge 6.019 4.013 23.027", "Ge 6.021 8.027 23.026", "Ge 2.004 8.024 23.025", "Ge 2.006 4.013 23.026", "Ge 4.013 4.013 21.605", "Ge 4.013 8.025 21.606", "Ge -0.001 8.026 21.603", "Ge -0.001 4.013 21.605", "Ge 4.013 2.006 20.185", "Ge 4.013 6.020 20.183", "Ge -0.001 2.007 20.183", "Ge 8.026 6.019 20.183", "Ge 6.019 2.006 18.763", "Ge 6.019 6.019 18.762", "Ge 2.006 2.006 18.763", "Ge 2.006 6.020 18.762", "Ge 6.019 4.013 17.341", "Ge 6.020 8.027 17.341", "Ge 2.006 8.027 17.341", "Ge 2.006 4.013 17.341", "Ge 4.013 4.013 15.920", "Ge 4.013 8.027 15.920", "Ge -0.001 8.027 15.920", "Ge -0.001 4.013 15.921", "Ge 4.013 2.006 14.499", "Ge 4.013 6.020 14.500", "Ge 0.000 2.006 14.500", "Ge 0.000 6.020 14.500", "Ge 6.020 2.007 13.079", "Ge 6.020 6.020 13.079", "Ge 2.006 2.006 13.079", "Ge 2.006 6.020 13.079", "Ge 6.020 4.013 11.660", "Ge 6.020 8.027 11.660", "Ge 2.006 8.027 11.660", "Ge 2.006 4.013 11.660", "Ge 4.013 4.014 10.243", "Ge 4.013 8.027 10.243", "Ge 0.000 8.027 10.243", "Ge 0.000 4.014 10.243", "Ge 4.014 2.007 8.832", "Ge 4.014 6.020 8.832", "Ge 0.000 2.007 8.832", "Ge 0.000 6.020 8.832", "Ge 6.020 2.007 7.413", "Ge 6.020 6.020 7.413", "Ge 2.007 2.007 7.413", "Ge 2.007 6.020 7.413", "H 6.020 0.818 6.450", "H 6.020 3.196 6.450", "H 6.020 7.209 6.450", "H 6.020 4.831 6.450", "H 2.007 3.196 6.450", "H 2.007 0.818 6.450", "H 2.007 4.831 6.450", "H 2.007 7.209 6.450", "Ge 7.609 3.273 45.441", "Ge 7.651 6.849 49.259", "Ge 2.911 5.991 44.554", "Ge 0.466 4.006 48.285", "Ge 5.401 6.855 42.627", "Ge 3.297 4.952 49.838", "Ge 0.066 1.557 40.269", "Ge 3.054 3.064 53.913", "Ge 3.123 2.683 40.228", "Ge 0.782 6.549 40.362", "Ge 4.555 3.176 44.752", "Ge 0.367 4.806 53.987", "Ge 4.250 2.291 51.121", "Ge 4.688 7.816 49.187", "Ge 3.561 0.571 46.463", "Ge 5.453 1.869 42.007", "Ge 6.067 2.461 53.647", "Ge 3.937 5.746 40.140", "Ge 0.491 1.130 47.338", "Ge 0.096 5.277 43.200", "Ge 1.565 6.677 51.797", "H 2.090 7.804 52.651", "H 7.842 5.519 55.205", "H 6.179 1.213 54.505", "H 2.640 1.928 54.836", "O 0.214 0.012 41.078", "O 2.084 4.485 54.239", "O 0.081 3.915 37.808", "O 5.901 0.467 42.928", "O 3.892 6.291 48.899", "O 3.800 0.832 50.270", "O 2.076 4.175 48.887", "O 4.747 3.518 54.183", "O 7.968 1.583 45.735", "O 0.983 7.268 50.255", "O 1.238 6.215 44.125", "O 2.914 2.523 52.240", "O 0.085 3.632 43.806", "O 3.264 4.327 44.952", "O 0.445 5.264 41.492", "O 4.891 0.520 47.606", "O 5.910 3.576 45.775", "O 7.617 3.261 53.725", "O 7.942 7.558 47.687", "O 6.222 7.536 49.966", "O 5.136 3.178 43.106", "O 3.247 6.970 45.942", "O 0.230 5.807 52.554", "O 3.607 4.218 40.905", "O 7.422 5.123 49.091", "O 5.304 6.522 40.910", "O 7.964 2.341 48.502", "O 3.911 1.587 45.096", "O 7.930 6.376 38.868", "O 4.044 0.023 37.779", "O 3.775 6.534 43.144", "O 2.827 5.510 51.426", "O 2.232 1.192 47.402", "O 4.482 3.691 50.098", "O 4.445 5.407 38.508", "O 6.523 5.891 43.533", "O 0.478 4.294 46.552", "O 6.700 2.394 40.900", "O 3.469 2.679 38.524", "O 1.435 2.569 40.591", "O 7.966 1.238 38.552", "O 2.489 6.723 40.036", "O 4.019 1.459 41.088", "O 5.752 2.023 51.978"], "doped": ["Ge 3.928 1.663 36.959", "Ge 4.265 6.370 36.913", "Ge 7.811 2.212 36.968", "Ge 0.620 5.284 37.502", "Ge 5.889 1.970 35.518", "Ge 6.303 6.062 35.594", "Ge 1.876 1.986 35.673", "Ge 2.076 5.987 35.627", "Ge 5.959 4.051 34.211", "Ge 5.974 -0.036 34.122", "Ge 1.876 8.020 34.227", "Ge 1.976 3.974 34.214", "Ge 3.964 4.004 32.761", "Ge 3.906 8.003 32.781", "Ge 7.960 0.004 32.707", "Ge -0.054 3.992 32.787", "Ge 3.958 1.987 31.353", "Ge 3.937 6.009 31.347", "Ge -0.025 2.018 31.322", "Ge 7.981 5.992 31.348", "Ge 5.969 1.991 29.932", "Ge 5.962 6.005 29.937", "Ge 1.970 2.007 29.904", "Ge 1.947 6.005 29.909", "Ge 5.967 4.001 28.509", "Ge 5.979 8.011 28.509", "Ge 1.964 -0.010 28.496", "Ge 1.968 4.008 28.481", "Ge 3.975 4.005 27.069", "Ge 3.975 -0.011 27.081", "Ge -0.045 -0.010 27.080", "Ge -0.052 4.001 27.081", "Ge 3.978 1.994 25.654", "Ge 3.981 6.014 25.651", "Ge -0.042 1.997 25.656", "Ge -0.039 6.010 25.657", "Ge 5.984 1.997 24.230", "Ge 5.987 6.013 24.229", "Ge 1.969 1.997 24.236", "Ge 1.970 6.011 24.235", "Ge 5.990 4.005 22.808", "Ge 5.991 8.019 22.805", "Ge 1.974 8.019 22.811", "Ge 1.976 4.004 22.811", "Ge 3.983 4.006 21.387", "Ge 3.983 8.019 21.387", "Ge -0.028 8.020 21.384", "Ge -0.029 4.006 21.386", "Ge 3.988 2.000 19.963", "Ge 3.988 6.013 19.963", "Ge -0.024 2.000 19.962", "Ge 8.003 6.013 19.962", "Ge 5.997 2.001 18.540", "Ge 5.997 6.014 18.540", "Ge 1.984 2.001 18.539", "Ge 1.983 6.014 18.539", "Ge 6.001 4.008 17.117", "Ge 6.002 8.022 17.117", "Ge 1.988 8.022 17.116", "Ge 1.988 4.008 17.116", "Ge 3.997 4.009 15.693", "Ge 3.997 8.023 15.694", "Ge -0.017 8.023 15.694", "Ge -0.017 4.009 15.694", "Ge 4.001 2.003 14.271", "Ge 4.001 6.017 14.271", "Ge -0.013 2.003 14.271", "Ge -0.013 6.017 14.271", "Ge 6.009 2.004 12.849", "Ge 6.009 6.018 12.849", "Ge 1.996 2.004 12.849", "Ge 1.996 6.018 12.849", "Ge 6.013 4.011 11.428", "Ge 6.013 8.025 11.428", "Ge 2.000 8.025 11.428", "Ge 2.000 4.011 11.428", "Ge 4.008 4.013 10.009", "Ge 4.008 8.027 10.009", "Ge -0.006 8.027 10.009", "Ge -0.006 4.013 10.009", "Ge 4.014 2.007 8.596", "Ge 4.014 6.020 8.596", "Ge 0.000 2.007 8.596", "Ge 0.000 6.020 8.596", "Ge 6.020 2.007 7.177", "Ge 6.020 6.020 7.177", "Ge 2.007 2.007 7.177", "Ge 2.007 6.020 7.177", "H 6.020 0.818 6.214", "H 6.020 3.196 6.214", "H 6.020 7.209 6.214", "H 6.020 4.831 6.214", "H 2.007 3.196 6.214", "H 2.007 0.818 6.214", "H 2.007 4.831 6.214", "H 2.007 7.209 6.214", "Ge 7.680 3.283 45.411", "Ge 7.673 6.852 49.237", "Ge 3.009 5.999 44.506", "Ge 0.507 4.009 48.265", "Ge 5.479 6.843 42.543", "Ge 3.318 4.971 49.840", "Ge 0.089 1.528 40.110", "Ge 3.054 3.064 53.913", "Ge 3.266 2.660 40.022", "Ge 0.943 6.546 40.350", "Ge 4.630 3.181 44.698", "Ge 0.367 4.806 53.987", "Ge 4.255 2.305 51.121", "Ge 4.711 7.833 49.176", "Ge 3.633 0.576 46.427", "Ge 5.527 1.883 41.938", "Ge 6.067 2.461 53.647", "Ge 4.042 5.747 40.015", "Ge 0.540 1.128 47.306", "Ge 0.197 5.299 43.187", "Ge 1.566 6.677 51.796", "H 2.090 7.804 52.651", "H 7.842 5.519 55.205", "H 6.179 1.213 54.505", "H 2.640 1.928 54.836", "O 0.284 0.015 40.962", "O 2.084 4.485 54.239", "O -0.487 3.920 37.393", "O 5.961 0.461 42.838", "O 3.900 6.312 48.896", "O 3.818 0.852 50.251", "O 2.108 4.174 48.891", "O 4.747 3.518 54.183", "O 8.020 1.588 45.704", "O 0.997 7.265 50.248", "O 1.326 6.245 44.122", "O 2.914 2.523 52.240", "O 0.181 3.653 43.787", "O 3.337 4.328 44.897", "O 0.623 5.271 41.493", "O 4.939 0.538 47.598", "O 5.980 3.595 45.723", "O 7.617 3.261 53.725", "O 7.978 7.562 47.667", "O 6.243 7.534 49.949", "O 5.216 3.183 43.053", "O 3.390 6.969 45.888", "O 0.230 5.807 52.554", "O 3.662 4.206 40.729", "O 7.450 5.125 49.058", "O 5.414 6.470 40.834", "O 8.017 2.339 48.472", "O 3.987 1.596 45.063", "O 8.121 6.263 38.842", "O 3.965 -0.019 37.506", "O 3.858 6.509 43.074", "O 2.836 5.517 51.428", "O 2.283 1.166 47.354", "O 4.504 3.713 50.113", "O 4.592 5.487 38.381", "O 6.616 5.908 43.466", "O 0.542 4.298 46.533", "O 6.836 2.415 40.895", "O 4.022 2.563 38.450", "O 1.548 2.464 40.107", "O 7.708 1.224 38.425", "O 2.641 6.798 40.037", "O 4.074 1.491 41.043", "O 5.753 2.021 51.979", "F 2.012 4.417 38.203"]}, "notes_on_the_results": {"warnings": ["In r²SCAN a site at the interface is only 0.04 eV over the interface's lowest and gives a shift of +0.67 eV, so the shift hangs on which is taken.", "The doped cell has a partly filled band. So its step includes the band bending in Ge by any carriers that balance the dopant's charge, and isn't a change in the band offset.", "In r²SCAN the segregation energy from Ge changes by +0.20 eV at the lower density, so the main value isn't a lone dopant's."]}, "run_times": ["r²SCAN relaxation in our DFT code, 17 runs (165 to 166 atoms): 350 to 840 s each on 16 vCPUs (AMD EPYC, Intel Xeon).", "search of the dopant's sites with the learned potential PET-MAD (165 atoms): 1,240 s on 16 vCPUs (AMD EPYC).", "r²SCAN relaxation in our DFT code, 38 runs (165 to 331 atoms): 328 to 2,734 s each on 32 vCPUs (AMD EPYC).", "r²SCAN single point in our DFT code, 20 runs (2 to 166 atoms): 6 to 741 s each on 16 vCPUs (AMD EPYC).", "r²SCAN single point in our DFT code, 3 runs (166 atoms): 466 to 964 s each on 60 vCPUs (Intel Xeon).", "r²SCAN single point in our DFT code, 4 runs (166 to 331 atoms): 208 to 809 s each on 32 vCPUs (AMD EPYC).", "HSE06 single point in our DFT code, 8 runs (165 to 166 atoms): 146 to 220 s each on 32 vCPUs (AMD EPYC).", "r²SCAN band edges of a bulk crystal in our DFT code, 2 runs (2 atoms): 4 to 6 s each on 16 vCPUs (AMD EPYC).", "HSE06 band edges of a bulk crystal in our DFT code (2 atoms): 6 s on 16 vCPUs (AMD EPYC)."]}